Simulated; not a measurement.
{"formula": "C11H9N3O2", "space_group": "P2_1", "property": "relaxed structure and formation energy", "method": {"name": "r²SCAN+rVV10", "program": "dft", "known_error": "On molecular and organic crystals with hydrogen in our tests, none with a Hubbard U, it put 14 formation energies 0.1 eV per atom below their measured enthalpies, and made volumes 5% too small, on average. Its competing phases and elements may have used any of our builds. Put on one zero, their energies agreed within 0.13 meV per atom in nine of ten, but about one magnetic run in fifty ended in another state."}, "notes": ["The hull is built from a list of measured and predicted phases of these elements, in the same method. Most of those were relaxed by a learned potential and then loosely by DFT, which in a few left the potential's cell as it was.", "The formation energy leaves out zero-point energy, which matters with so much hydrogen, and in our tests those of compounds rich in N–H bonds lay 0.06 to 0.19 eV per atom below their measured enthalpies.", "The cohesive energy is relative to free atoms, and not to free molecules.", "An organic compound can lie far above the hull and still keep, since its bonds change only over high barriers.", "The groups are judged by their atoms' distances, and leave out bonds to metals.", "A label such as C1 counts that element's sites, in the structure's order.", "The formation energy is relative to graphite, H₂ molecules, O₂ molecules and N₂ molecules.", "Our list of phases has no other structure of this formula, so none was compared."], "caution": "Some of these results are doubtful; see the notes after them.", "structure": {"cell": {"a": 6.341, "b": 3.744, "c": 19.506, "beta": 93.17}, "sites": [["C", "2a", 0.005, 0, 0.2404], ["C", "2a", 0.0623, 0.9171, 0.1166], ["C", "2a", 0.0876, 0.1569, 0.3062], ["C", "2a", 0.1346, 0.0448, 0.1812], ["C", "2a", 0.1887, 0.943, 0.0612], ["C", "2a", 0.2893, 0.3316, 0.3102], ["C", "2a", 0.3096, 0.505, 0.5748], ["C", "2a", 0.3359, 0.2061, 0.1897], ["C", "2a", 0.3902, 0.0935, 0.0702], ["C", "2a", 0.4083, 0.3504, 0.2551], ["C", "2a", 0.4629, 0.2243, 0.1334], ["H", "2a", 0.093, 0.2953, 0.8885], ["H", "2a", 0.0828, 0.8151, 0.5284], ["H", "2a", 0.1331, 0.8417, 0.0113], ["H", "2a", 0.2651, 0.3819, 0.6785], ["H", "2a", 0.3088, 0.7418, 0.4826], ["H", "2a", 0.3418, 0.4468, 0.3591], ["H", "2a", 0.3816, 0.8445, 0.8595], ["H", "2a", 0.4907, 0.1074, 0.0271], ["H", "2a", 0.4391, 0.9807, 0.742], ["O", "2a", 0.1654, 0.3347, 0.7641], ["O", "2a", 0.483, 0.3583, 0.5761], ["N", "2a", 0.0128, 0.6525, 0.6365], ["N", "2a", 0.1983, 0.4969, 0.6348], ["N", "2a", 0.2123, 0.6661, 0.5202]], "relaxed_in": "r²SCAN+rVV10", "before_relaxation": {"source": "a measured one from the Crystallography Open Database", "space_group": "P2_1", "cell": {"a": 6.335, "b": 3.926, "c": 19.79, "beta": 92.42}, "sites": [["C", "2a", 0.001, 0, 0.2404], ["C", "2a", 0.0598, 0.9364, 0.1181], ["C", "2a", 0.0802, 0.1491, 0.3055], ["C", "2a", 0.1305, 0.057, 0.1814], ["C", "2a", 0.1834, 0.9809, 0.063], ["C", "2a", 0.2789, 0.3251, 0.3082], ["C", "2a", 0.3141, 0.4759, 0.5768], ["C", "2a", 0.3251, 0.2235, 0.1888], ["C", "2a", 0.3764, 0.139, 0.0708], ["C", "2a", 0.3947, 0.3562, 0.2537], ["C", "2a", 0.4481, 0.2587, 0.1325], ["H", "2a", 0.07, 0.3266, 0.8869], ["H", "2a", 0.108, 0.7558, 0.53], ["H", "2a", 0.1361, 0.9038, 0.0206], ["H", "2a", 0.2537, 0.3718, 0.6709], ["H", "2a", 0.3, 0.6588, 0.4865], ["H", "2a", 0.3281, 0.42, 0.3489], ["H", "2a", 0.4205, 0.8639, 0.8631], ["H", "2a", 0.4596, 0.165, 0.0335], ["H", "2a", 0.4756, 0.967, 0.7421], ["O", "2a", 0.1638, 0.3358, 0.7642], ["O", "2a", 0.4843, 0.3332, 0.5777], ["N", "2a", 0.0193, 0.6363, 0.6379], ["N", "2a", 0.203, 0.4762, 0.6357], ["N", "2a", 0.22, 0.6261, 0.5236]]}}, "values": {"formation_energy_eV_per_atom": -0.15, "energy_above_hull_meV_per_atom": 230, "cohesive_energy_eV_per_atom": 5.19, "band_gap_eV": 1.69, "gap_is_direct": false, "least_direct_gap_eV": 1.82, "density_g_per_cm3": 1.55, "volume_Å3_per_atom": 9.25, "magnetic_order": "none", "covalent_groups_of_non_metals_per_formula_unit": {"C11H9N3O2": 1}, "dimensions_of_bonding": 0, "is_polar": true, "nearest_neighbours_Å": {"H–N": 1.01, "C–H": 1.08, "C–O": 1.23, "N–N": 1.31, "C–N": 1.32, "C–C": 1.35}, "neighbours": {"C1": "1 O at 1.24 Å and 2 C at 1.46 and 1.48 Å", "C2, C5, C6, C9, C10 and C11": "1 H at 1.08 to 1.09 Å and 2 C at 1.35 to 1.44 Å (C–C–C 120 to 121°)", "C3": "1 N at 1.32 Å and 2 C at 1.43 and 1.48 Å", "C4 and C8": "3 C at 1.40 to 1.46 Å", "C7": "1 O at 1.23 Å and 2 N at 1.34 and 1.40 Å", "H1, H3, H6, H7, H8 and H9": "1 C at 1.08 to 1.09 Å", "H2": "1 N at 1.01 Å, facing 1 N at 2.44 Å (N–H···N 148°)", "H4 and H5": "1 N at 1.02 Å, facing 1 O at 1.83 to 1.85 Å (N–H···O 131 to 171°)", "O1 and O2": "1 C at 1.23 to 1.24 Å", "N1": "1 N at 1.31 Å and 1 C at 1.32 Å (N–N–C 120°)", "N2": "1 H at 1.02 Å, 1 N at 1.31 Å and 1 C at 1.40 Å (N–N–C 120°)", "N3": "2 H at 1.01 and 1.02 Å (119° apart) and 1 C at 1.34 Å"}, "lowest_mixture_of_other_formulas": [{"formula": "NH4CH2O2N", "space_group": "Ibam", "share_of_atoms": 0.44, "formation_energy_eV_per_atom": -0.731, "structure_is_from": "the Materials Project"}, {"formula": "C", "share_of_atoms": 0.4}, {"formula": "NH3", "space_group": "P2_13", "share_of_atoms": 0.16, "formation_energy_eV_per_atom": -0.365, "structure_is_from": "the Materials Project"}], "energy_above_that_mixture_meV_per_atom": 230}, "measured": ["Measured at an unlisted temperature: a = 6.335 Å, b = 3.926 Å, c = 19.790 Å and β = 92.42° (Dureisseix et al., Crystal Growth & Design, 2009; COD 4509389). The relaxed volume is 6.0% smaller. In the measured cell, the relaxed fractional coordinates put every atom but H within 0.20 Å of its measured place, and every H within 0.35 Å. A measured place of H is often rough, above all where it was found with X-rays, which hardly see H and put it too near the atom that it is bonded to."], "notes_on_the_results": {"notes": ["DFT reaches this structure both by itself and after a learned potential has taken the relaxation's first steps. No distortion of lower symmetry was looked for, except any that an order of spins or orbitals brings, so the crystal may be unstable against one.", "Its volume ends 6% smaller than in the measured structure from which it began. The calculation leaves out thermal and zero-point expansion.", "The strongest bonds, judged by their lengths, form separate C₁₁H₉O₂N₃ groups, and the shortest contact between those is H–O at 1.85 Å. Between atoms other than H it is O–N at 2.86 Å.", "No moments survive from a start with parallel spins.", "The band gap is indirect, from the zone-boundary point k = (0, 0.5, 0.5) to the zone-boundary point k = (0.5, 0.5, 0). The least direct gap lies at a point near k = (0, 0.43, 0). Here k is in the reciprocal axes of the conventional cell.", "In our tests on crystals of molecules, so narrow a gap in r²SCAN+rVV10 was typically 25 to 40% narrower than HSE06's, which may itself be too narrow."]}, "run_times": {"relaxation_and_ground_state": ["The learned potential PET-MAD, first guess at the structure, which DFT may not use (50 atoms): 33 s on 4 vCPUs (AMD EPYC).", "r²SCAN+rVV10 single point, 2 runs (50 atoms, 18 k-points, spin-polarised): 13 to 17 s each on 16 vCPUs (AMD EPYC).", "r²SCAN+rVV10 relaxation, 4 runs (50 atoms): from 11 s (18 k-points, 2 steps) to 31 s (18 k-points, 14 steps) on 16 vCPUs (AMD EPYC), summing to 84 s.", "r²SCAN+rVV10 single point with band energies, 2 runs (50 atoms, 18 k-points): 16 s (bands at 33 k-points) and 26 s (bands at 68 k-points) on 16 vCPUs (AMD EPYC).", "Together these used 44 vCPU-minutes."]}}